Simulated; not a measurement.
{"subject": "Diffusion of one Mo adatom on two layers of pseudomorphic Au on Ru(0001)", "series": ["Adatoms on two layers of pseudomorphic Au on Ru(0001), in which the adatom changes", "Mo adatoms on Ru(0001), with a pseudomorphic cap beneath them, in which the cap changes"], "substrate": "The cell has Au₃₂Ru₄₈ and one adatom, in 10.79 × 10.79 Å at 60°, and is 24.0 Å high. It was cut from the hcp crystal (a = 2.697 Å in r²SCAN+rVV10, and r²SCAN+rVV10's c/a of 1.577), with close-packed rows along x, and its lowest 32 atoms are held. The added element's arrangement is a chosen model, begun on the sites that continue the metal's own stacking, and wasn't compared with others, such as mixed, clustered or misfitted ones. The clean slab was relaxed in each semilocal method, also from one random shake, which found nothing lower by over 0.02 eV. No other reconstruction was tried, whatever the real face does.", "method": {"r²SCAN+rVV10": "Plane-wave PAW in the DFT code, with a cutoff of 450 eV (the middle of a smooth one), 3 × 3 k-points centred on Γ, Gaussian smearing of 0.15 eV extrapolated to zero, and a dipole correction. Spin is collinear, with a free moment. Each site and saddle is converged to 0.03 eV/Å on DFT's own forces, and each saddle's DFT curvature along its path is negative or nearly zero, unless a doubt says otherwise. Forces had an SCF tolerance of 1e-6 eV an atom, which is looser than the default. Each energy had the default, and the program's search for lower electronic states.", "PBEsol": "Converged in the same way at its own lattice constant (-0.2%), with a cutoff of 420 eV. Its points began at r²SCAN+rVV10's, and it had no search of its own for other sites or paths.", "RPBE": "Converged in the same way at its own lattice constant (+1.4%), with a cutoff of 420 eV. Its points began at r²SCAN+rVV10's, and it had no search of its own for other sites or paths.", "search": "The learned potential PET-MAD-S v1.6.0 and then PET-OMat-S v1.0.0, corrected to this case's 17 r²SCAN+rVV10 points, proposed the structures. From 6 unlike places it found 1 site and traced 1 path between sites, and 1 exchange with one surface atom, of which DFT followed the lowest if it came within about 0.6 eV of the hops. Every energy here is DFT's, but which sites a saddle joins, and the stability of each point in other directions, rest on that corrected potential. An exchange that DFT didn't follow can still end far below the adatom's lowest site.", "left_out": "The energies have no zero-point or thermal part, and no spin–orbit coupling. The cell is neutral, and the surface has no defects but those named."}, "known_errors": ["No measurement on a strained, capped, alloyed or partly covered metal was compared. Against 87 measured barriers on flat faces, mostly of metals, r²SCAN+rVV10's median error is 26% (0.08 eV), more often too high than too low, which misses our mark of 20%. Between cases that share an adatom or a substrate and differ by over 0.1 eV, it has the right order in 169 of 186 pairs, with a mean error of 47% of the mean difference. The measurements have errors too, and those of different laboratories sometimes differ severalfold. On the 67 that all three have, the median errors are 25% in r²SCAN+rVV10, 26% in PBEsol and 19% in RPBE.", "Against 26 measured adsorption energies of metal atoms, nearly all on metals, r²SCAN+rVV10's median error is 26% (0.53 eV; always guessing the measured median gives 15%), and it binds too strongly in 21. That misses our mark of 10%.", "A harder search from other starts, begun on another potential, was made for 24 random cases of this sort. It changed none of 31 barriers by over 0.03 eV, and 2 more had a value in only one of the searches. Rearranged structures are only met by chance, and it met one over 0.1 eV below the usual search's lowest in 1 of those cases. In one its lowest site was 1.6 eV (20%) higher.", "In 15 random cases on flat metals, two more layers with a finer k-mesh and more vacuum changed barriers by a mean of 0.01 eV (2% of their mean size) and at most 0.03 eV, and adsorption energies by a mean of 0.04 eV (1% or less of their mean size) and at most 0.14 eV. In 1 case the larger cell gave no barrier. In one more the two cells' lowest sites were unlike structures, 2.8 eV apart.", "In 11 random cases on flat metals, a wider cell changed barriers by a mean of 0.01 eV (3% of their mean size) and at most 0.07 eV, and adsorption energies by a mean of 0.04 eV (1% of their mean size) and at most 0.11 eV. In one more the two cells' lowest sites were unlike structures, 1.1 eV apart."], "meanings": "An adsorption energy is from the clean slab and the free atom, and is negative where the atom binds. A barrier for hopping is the highest saddle on the lowest route that was found from the adatom's lowest site to a copy of it, less that site's energy. A structure counts as rearranged, and not as a site, if an atom of the slab has left its place, or if the adatom lies over 2 Å below where it would touch the slab from above (by covalent radii).", "energies_eV": {"barrier for hopping, in the easiest direction": {"r²SCAN+rVV10": 0.284, "PBEsol": 0.382, "RPBE": 0.759}, "adsorption energy": {"r²SCAN+rVV10": -2.681, "PBEsol": -3.087, "RPBE": -2.845}}, "agreement_between_methods": ["The barrier for hopping spans 0.475 eV among these 3 methods, or 100% of their mean size.", "The adsorption energy spans 0.406 eV among these 3 methods, or 14% of their mean size.", "They agree on the sign of each energy that more than one of them gives."], "rates_per_second": {"about": "At 25, 100, 250 and 400 °C, for crossing one copy of that saddle from the site that its barrier counts from, by transition-state theory with no tunnelling or recrossing. The prefactors haven't been checked against measurements, and an error of 0.1 eV in a barrier changes a rate 49-fold at 25 °C and 5.6-fold at 400 °C.", "hopping, in the easiest direction": {"prefactor": "6.2e12, 7.8e12, 1.1e13, 1.4e13 (assumed to be kT/h, so these rates may be tenfold off or more)", "r²SCAN+rVV10": "9.8e7, 1.1e9, 2.0e10, 1.0e11", "PBEsol": "2.2e6, 5.4e7, 2.3e9, 1.9e10", "RPBE": "9.2e-1, 4.4e2, 5.3e5, 2.9e7", "fastest_over_slowest": "1.1e8, 2.6e6, 3.8e4, 3.6e3"}}, "routes_in_r²SCAN+rVV10": {"barrier for hopping, in the easiest direction": "Routes of this height span the whole plane. On the corrected potential one of them has 1 move, of 2.7 Å, and advances by (-2.7, 0.0) Å."}, "sites_and_saddles_in_r²SCAN+rVV10": {"lowest site": {"place": "the site atop an atom", "nearest_neighbours_A": "1 Au at 2.59, 4 Au at 2.98, 2 Au at 2.99", "height_over_the_clean_slab's_outermost_atom_A": 1.97, "most_displaced_atom_of_the_slab": "Au, by 0.65 Å", "adatom's_Bader_charge_e": 0.85, "adatom's_Hirshfeld_moment_muB": 3.71, "cell's_moment_muB": 4.03, "change_in_the_work_function_eV": -0.59, "atoms_around_the_adatom_A": "Mo 0.00 0.00 0.00; Au -0.01 -0.01 -2.59; Au 2.67 0.00 -1.33; Au 1.33 2.31 -1.33; Au -1.34 2.31 -1.32; Au 1.33 -2.32 -1.32; Au -2.68 0.00 -1.32; Au -1.34 -2.32 -1.32"}, "saddle of the hop": {"energy_over_the_lowest_site_eV": 0.284, "place": "a bridge", "nearest_neighbours_A": "2 Au at 2.77, 1 Au at 2.86, 1 Au at 2.87", "height_over_the_clean_slab's_outermost_atom_A": 2.14, "most_displaced_atom_of_the_slab": "Au, by 0.51 Å", "adatom's_Bader_charge_e": 0.72, "adatom's_Hirshfeld_moment_muB": 4.23, "cell's_moment_muB": 4.54, "change_in_the_work_function_eV": -0.95, "adatom's_rough_share_of_the_motion_along_the_path": 0.49, "atoms_around_the_adatom_A": "Mo 0.00 0.00 0.00; Au -0.72 -1.13 -2.42; Au 0.65 1.24 -2.39; Au 1.98 -1.11 -1.75; Au -2.02 1.20 -1.63; Au 0.65 -3.45 -2.10; Au -3.40 -1.11 -2.06; Au 3.35 1.21 -2.13; Au -0.71 3.55 -2.08"}}, "clean_surface": {"work_function_eV": {"r²SCAN+rVV10": 5.34, "PBEsol": 5.36, "RPBE": 5.12}, "top_layer's_d_band_centre_from_the_Fermi_level_eV": {"r²SCAN+rVV10": {"Au": -3.93}}}, "free_atom": {"moment_muB": {"r²SCAN+rVV10": 6.0, "PBEsol": 6.0, "RPBE": 6.0}}, "run_times": ["r²SCAN+rVV10 relaxation of a bulk metal in the DFT code (2 atoms): 12 s on 8 vCPUs (AMD EPYC).", "r²SCAN+rVV10 relaxation of a clean slab (80 atoms): 500 s on 16 vCPUs (AMD EPYC).", "search for sites and paths on the learned potential PET-MAD-S v1.6.0 (81 atoms): 384 s on 8 vCPUs (AMD EPYC).", "r²SCAN+rVV10 single points that steer the search in the DFT code, 7 runs (81 atoms): 164 to 581 s each on 16 vCPUs (AMD EPYC, AMD EPYC 9755, Intel Xeon).", "search for sites and paths on the learned potential PET-OMat-S v1.0.0, corrected to the DFT points so far, 4 runs (81 atoms): 76 to 190 s each on 8 vCPUs (AMD EPYC, Intel Xeon).", "r²SCAN+rVV10 points that settle a minimum, and its search for lower states, in the DFT code, 2 runs (81 atoms): 487 to 632 s each on 16 vCPUs (AMD EPYC, Intel Xeon).", "r²SCAN+rVV10 points that settle a saddle, and its search for lower states, in the DFT code (81 atoms): 1,462 s on 16 vCPUs (AMD EPYC 9755).", "r²SCAN+rVV10 single point of a clean slab, with the search for lower states, in the DFT code (80 atoms): 779 s on 16 vCPUs (AMD EPYC).", "r²SCAN+rVV10 states of a free atom in the DFT code (1 atoms): 25 s on 8 vCPUs (AMD EPYC).", "PBEsol relaxation of a bulk metal in the DFT code (2 atoms): 8 s on 8 vCPUs (AMD EPYC).", "PBEsol relaxation of a clean slab, 2 runs (80 atoms): 33 to 263 s each on 16 vCPUs (AMD EPYC).", "PBEsol single point of a clean slab, with the search for lower states, in the DFT code (80 atoms): 450 s on 16 vCPUs (AMD EPYC).", "PBEsol states of a free atom in the DFT code (1 atoms): 10 s on 8 vCPUs (AMD EPYC).", "PBEsol points that settle a minimum, and its search for lower states, in the DFT code (81 atoms): 1,092 s on 16 vCPUs (Intel Xeon).", "PBEsol points that settle a saddle, and its search for lower states, in the DFT code (81 atoms): 630 s on 16 vCPUs (Intel Xeon).", "RPBE relaxation of a bulk metal in the DFT code (2 atoms): 8 s on 8 vCPUs (AMD EPYC).", "RPBE relaxation of a clean slab, 2 runs (80 atoms): 37 to 310 s each on 16 vCPUs (AMD EPYC).", "RPBE single point of a clean slab, with the search for lower states, in the DFT code (80 atoms): 459 s on 16 vCPUs (AMD EPYC).", "RPBE states of a free atom in the DFT code (1 atoms): 9 s on 8 vCPUs (AMD EPYC).", "RPBE points that settle a minimum, and its search for lower states, in the DFT code (81 atoms): 1,113 s on 16 vCPUs (Intel Xeon).", "RPBE points that settle a saddle, and its search for lower states, in the DFT code (81 atoms): 795 s on 16 vCPUs (AMD EPYC)."]}